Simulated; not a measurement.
{"formula": "IrAu3Zn4", "space_group": "P4/mmm", "property": "optical response and colour of a metal", "method": {"name": "r²SCAN", "program": "dft", "known_error": "In our tests on 21 metals, its reflectance near 633 nm missed the measured one by 4 percentage points in the median, but by 19 to 28 in copper, TiN and AuAl₂, and in an earlier test by 38 in VN."}, "notes": ["The spectrum is that of independent particles, without local fields or spin–orbit coupling. The free electrons' damping isn't calculated, but taken as 0.1 eV. The transitions between bands are smeared by 0.1 eV, and their lifetimes, which would smooth peaks and dips, are left out.", "A reflectance is a flat surface's at normal incidence, and the colour is that of its mirror reflection in daylight. They and ε are means over polarisations. The film is free-standing and has that mean ε, and the sunlight is AM1.5G. The sphere is far smaller than the wavelength, and a value for a range is a mean over photon energy.", "r²SCAN puts the filled d bands of Au too high, so any transitions from them begin too low, in a true metal by some tenths of an eV.", "The lowest plasmon is taken as the first energy at which ε₁ rises through zero with an ε₂ under 2, or under 5 if that zero is sharp."], "structure": {"cell": {"a": 3.089, "c": 12.617}, "sites": [["Ir", "1a", 0, 0, 0], ["Au", "1b", 0, 0, 0.5], ["Au", "2g", 0, 0, 0.2415], ["Zn", "2h", 0.5, 0.5, 0.1121], ["Zn", "2h", 0.5, 0.5, 0.3712]], "relaxed_in": "r²SCAN", "starting_structure": "a calculated one from the Alexandria database"}, "values": {"unscreened_plasma_energy_of_free_electrons_eV": 6.76, "least_unscreened_plasma_energy_over_polarisations_eV": 5.68, "polarisation_of_plasmon_and_onset": "across c", "lowest_plasmon_eV": null, "interband_onset_eV": null, "reflectance_percent": {"450 nm": 57, "550 nm": 68, "633 nm": 74, "650 nm": 75}, "permittivity_at_633_nm": {"ε1": -15, "ε2": 14}, "interband_ε2": {"0.5 eV": 75, "0.75 eV": 58, "1 eV": 40, "1.25 eV": 31, "1.5 eV": 23, "2 eV": 13, "3 eV": 9.3, "5 eV": 5.4}, "plasmonic_quality_−ε1/ε2_at_633_nm": 1.1, "colour_CIELAB": {"L*": 86, "a*": 1, "b*": 9, "C*": 9}, "sunlight_absorbed_by_an_opaque_piece_percent": 26, "daylight_through_a_10_nm_film_percent": 30, "width_of_hyperbolic_range_eV": 0.0, "absorption_of_a_small_sphere_in_water_um2_per_um3": {"400 to 700 nm": 20, "700 to 1350 nm": 2.9}, "mean_interband_ε2_from_800_to_2500_nm": 43}, "ground_state": {"method": "r²SCAN", "program": "dft", "energy_above_hull_meV_per_atom": 14, "magnetic_order": "none"}, "notes_on_the_results": {"notes": ["The free electrons' plasma energy is 6.76 eV (7.2 across c and 5.7 along c). The plasmon is given for light polarised across c, where the crystal conducts best. That polarisation's ε₁ first rises through zero at 5.02 eV, but with an ε₂ of 5.4 that is too damped to count as a plasmon. That polarisation has no plasmon up to 22 eV.", "For light polarised across c, the ε₂ of the transitions between bands is already over 1 at 0.3 eV, the lowest energy that is looked at, so no onset is given.", "At 633 nm, depending on the polarisation, it reflects 72% across c and 76% along c, a contrast of 4 points.", "The absorption of a small sphere of it in water has no strong, clear peak between 0.5 and 5 eV, but rises to 76 μm² per μm³ by 5 eV. The sphere's plasmon needs ε₁ near −3.5 and a small ε₂.", "From 6.44 eV to 7.26 eV, ε₁ is negative for one polarisation and positive for another, and that is the widest of several such stretches. But to count as hyperbolic it has to be larger in size than ε₂ in both, and no such range is 0.05 eV wide. Within that stretch it comes nearest at 6.51 eV, where ε is −0.14 + 4.5i across c and 0.13 + 3.9i along c."]}, "run_times": {"this_property": ["r²SCAN single point with independent-particle optics (8 atoms, 484 k-points, 242-point k-mesh for the optics, 106 bands, k·p interpolation between the k-points): 76 s on 4 vCPUs (AMD EPYC)."]}}